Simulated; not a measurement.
{"formula": "W2Ru6B", "space_group": "Fm-3m", "property": "Bader charges", "method": {"name": "r²SCAN, with Bader's analysis of the density", "program": "our DFT code", "known_error": "In our tests on over 100 crystals, our DFT code's and VASP's mean charges of an element differed by 0.01 e in the median, and by about 0.3 e at most, in perchlorates, where our DFT code's match a calculation with all the electrons."}, "notes": ["A Bader charge is not an oxidation state: in a salt it's usually smaller, and in an alloy it also counts how the atoms share the space.", "Our own script averages the atoms' charges, and gives any maximum of the density on a bond between two like atoms of a non-metal or metalloid to those atoms.", "Electrons between the atoms, as in an electride, count as an atom's unless the density has a maximum there.", "The values leave out spin–orbit coupling."], "values": {"mean_charges_e": {"W": 0.95, "Ru": -0.32, "B": 0.0}, "mean_basin_volumes_Å3": {"W": 14.0, "Ru": 14.4, "B": 5.5}}, "structure": {"cell": {"a": 7.826}, "sites": [["W", "8c", 0.25, 0.25, 0.25], ["Ru", "24e", 0.2585, 0, 0], ["B", "4a", 0, 0, 0]], "relaxed_in": "r²SCAN", "starting_structure": "a calculated one from the Alexandria database"}, "ground_state": {"method": "r²SCAN", "program": "our DFT code", "energy_above_hull_meV_per_atom": 20, "magnetic_order": "none"}, "run_times": {"this_property": ["Our DFT code, r²SCAN single point with Bader charges (9 atoms, 9×9×9 k-mesh): 34 s on 4 vCPUs (Intel Xeon)."]}}